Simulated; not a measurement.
{"formula": "Sr2Pd2Si", "space_group": "C2/c", "property": "orbital make-up of the electronic states", "method": {"name": "r²SCAN, with Löwdin's projections of the states", "program": "our DFT code", "known_error": "In our tests on 61 crystals, our DFT code and VASP agreed within 0.05 eV on a centre and 1 point on a share nine times in ten, but another choice of orbitals often changes a share by 10 to 60% of itself, and typically moves a centre by 0.1 eV, or by 0.3 for an early metal's d and 0.7 for a metal's p."}, "notes": ["Our DFT code projects the states on free atoms' orbitals, made orthogonal by Löwdin's method, and our own script averages over energy, so counts and shares are approximate.", "A shell's centre is the mean energy of the middle 80% of its filled states, over all its element's atoms, and its marks are the means around their 10% and 90% points. Its count includes its share of the bonds, so a formally empty shell has one too.", "Energies are from the Fermi level, and states are counted down to −12 eV, or −17 for Si 3p. A shell may have gaps between its marks, so its centre is a mean and needn't be a level. Weight in a distant band can pull a mark far out, and the centre too.", "Densities of states are of both spins, and are converged to about 5%, except beside narrow peaks and in dips. Those at the Fermi level are averaged over about 0.1 eV, so beside a steep edge they take in its tail.", "The rest of the states lies in shells that aren't named, such as most elements' outer s, or in no orbital, as between the atoms. Most metals' empty p shells aren't projected on, so their neighbours' counts and shares take in part of that weight.", "The empty d shell of Sr is projected on for the shares, and not for the counts.", "The d shell of Sr is wide enough to take in part of the neighbours' states, so its weight at the Fermi level can be too high."], "caution": "The crystal's structure or ground state is in some doubt; see the notes after the results.", "structure": {"cell": {"a": 10.024, "b": 5.951, "c": 8.041, "beta": 101.57}, "sites": [["Sr", "8f", 0.1535, 0.1224, 0.1525], ["Pd", "8f", 0.1183, 0.3742, 0.5045], ["Si", "4e", 0, 0.5947, 0.25]], "relaxed_in": "r²SCAN", "starting_structure": "a calculated one from the Alexandria database"}, "values": {"filled_shells": {"Pd 4d": {"electrons_per_atom": 9.5, "centre_eV": -3.37, "lower_mark_eV": -4.5, "upper_mark_eV": -2.3}, "Si 3p": {"electrons_per_atom": 3.4, "centre_eV": -2.79, "lower_mark_eV": -4.9, "upper_mark_eV": -0.5}}, "states_at_the_fermi_level_per_eV_per_atom": 0.54, "mean_states_per_eV_per_atom_in_ranges_from_the_fermi_level": {"−1.5 to 0 eV": 0.42, "−0.3 to 0 eV": 0.49, "0 to 0.3 eV": 0.52, "0 to 1.5 eV": 0.55}, "shares_at_the_fermi_level_percent": {"Sr 4d": 34, "Si 3p": 30, "Pd 4d": 18, "the rest": 19}, "states_at_the_fermi_level_per_eV_per_atom_of_its_element": {"Sr 4d": 0.45, "Pd 4d": 0.24, "Si 3p": 0.82}}, "ground_state": {"method": "r²SCAN", "program": "our DFT code", "energy_above_hull_meV_per_atom": 51, "magnetic_order": "none"}, "notes_on_the_results": {"notes": ["Within 1.5 eV of the Fermi level the density of states, per eV and atom and averaged over about 0.1 eV, is highest (0.80) at the upper end of that range. Within 1.5 eV of the Fermi level it is lowest (0.18) at −0.65 eV.", "The remaining notes are on the crystal's structure and ground state.", "The crystal lies 51 meV per atom above another structure of this formula, one built by analogy with a form of Sr₂Pd₂Al, in space group Fdd2."]}, "run_times": {"this_property": ["Our DFT code, r²SCAN single point with density of states, 2 runs (10 atoms, 245 k-points, 1,521-point k-mesh for the density of states): 39 to 41 s each on 16 vCPUs (AMD EPYC).", "Of these, the runs added for the analysis of the shells (methods run: r²SCAN) used 10 vCPU-minutes.", "Of these, the runs added for the analysis of the Fermi level (methods run: r²SCAN) used 11 vCPU-minutes.", "A calculation may also rest on runs that weren't added for it."]}}